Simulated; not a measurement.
{"formula": "CrSbSe", "space_group": "P2_1/c", "property": "electric field gradients and quadrupole couplings", "method": {"name": "r²SCAN", "program": "dft", "known_error": "In our tests on 74 crystals, none a known magnet or with a U, 83 quadrupole couplings lay typically 10% from the measured ones, but small ones can be far off, and in four salts with nearly degenerate d orbitals Fe's Mössbauer splittings were mostly 1.6 to 3 times too large."}, "notes": ["The gradients are for atoms at rest. Vzz is the tensor's principal value of largest size. A coupling is the size of eQVzz/h, for the isotope's tabulated quadrupole moment Q (Stone, IAEA, INDC(NDS)-0833, 2021).", "Spin–orbit coupling is left out, which can move the gradients at and beside Sb. In our tests it moved some heavy elements' by next to nothing, and Bi's in Bi₂Se₃ by over half.", "The gradients are those of the magnetic state, whose order, uneven filling of the orbitals or slight distortion can give a site a gradient or an asymmetry that the structure's symmetry forbids. Where it makes a site's atoms differ, the largest is given. An NQR line leaves out the hyperfine field of that order, which would split it.", "The remaining notes are on the crystal's structure and ground state.", "r²SCAN can choose the wrong magnetic order, or give one to a crystal that really has none."], "caution": "The crystal's structure or ground state is in some doubt; see the notes after the results.", "structure": {"cell": {"a": 6.656, "b": 6.432, "c": 6.551, "beta": 105.65}, "sites": [["Cr", "4e", 0.2275, 0.0107, 0.2389], ["Sb", "4e", 0.3577, 0.6263, 0.1513], ["Se", "4e", 0.1479, 0.1233, 0.8486]], "relaxed_in": "r²SCAN", "starting_structure": "a calculated one from the Alexandria database"}, "values": {"sites": {"Cr": {"Vzz_1e21_V_per_m2": 0.77, "asymmetry": 0.5, "isotope": "53Cr", "quadrupole_coupling_size_MHz": 2.8, "highest_NQR_line_MHz": 1.46}, "Sb": {"Vzz_1e21_V_per_m2": 53.9, "asymmetry": 0.15, "Vzz_axis": "towards a neighbouring Se", "isotope": "121Sb", "quadrupole_coupling_size_MHz": 708, "highest_NQR_line_MHz": 211}, "Se": {"Vzz_1e21_V_per_m2": 17.9, "asymmetry": 0.29}}}, "ground_state": {"method": "r²SCAN", "program": "dft", "energy_above_hull_meV_per_atom": 94, "magnetic_order": "antiferromagnetic"}, "notes_on_the_results": {"notes": ["By Löwdin's projections, Sb's p orbital along the axis of Vzz holds 0.76 electrons, and the two across it 1.30 each on average. These counts move charge from anions to cations, so they compare only between sites with like neighbours, and to about 0.03 electron. In our tests such counts followed large changes of a gradient, but not always those of about 10%.", "The remaining notes are on the crystal's structure and ground state.", "The ground state's band edges weren't searched for again with spin–orbit coupling, so its gap with that may be too wide.", "Without a U, the gap in r²SCAN of a compound with moments on an open d shell can be several times too narrow."]}, "run_times": {"this_property": ["r²SCAN single point with electric field gradients (24 atoms, 160 k-points, spin-polarised): 3.3 min on 16 vCPUs (Intel Xeon).", "r²SCAN single point (24 atoms, 160 k-points, spin-polarised): 2.4 min on 16 vCPUs (Intel Xeon).", "Together these used 91 vCPU-minutes."]}}